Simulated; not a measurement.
{"formula": "Pr3Ga3Ge2O10S3", "space_group": "P-62c", "property": "relaxed structure and ground state", "method": {"name": "optB88-vdW", "program": "VASP 6.6.1", "in_general": "The crystal is relaxed with density functional theory in VASP, a plane-wave PAW code, using optB88-vdW, a nonlocal van der Waals functional, with spin. DFT starts from a learned potential's guess (PET-MAD or PET-OMat) where that lies near the starting structure, and from the starting structure too where the guess goes far. A few collinear magnetic orders are tried wherever a moment survives, and the relaxation keeps the starting symmetry unless such an order lowers it. All this is at 0 K, for perfectly ordered crystals, without zero-point energy, spin–orbit coupling or a Hubbard U. VASP gives the energies, forces and stresses, and our own optimiser moves the atoms and the cell, with the stress corrected for the finite cutoff.", "caveats": ["Holding 4f in the core can leave false steps in formation energy against La and Lu, which keep it in the valence. We haven't measured them in optB88-vdW. A frozen 4f shell overstates the lanthanides' contraction. In our r²SCAN tests against measured cells, insulators' volumes were typically 2% too large with Pr or Nd and 1 to 2% too small with Dy to Tm, against 0.5% too large with Y, La or Lu.", "Pr's filled 4f level can really lie above the anions' bands, and narrow the gap greatly. Pr₂O₃'s measured optical gap is 3.9 eV (quoted by Boust et al., arXiv:2110.00400), while in our test HSE06 gave 5.3 with that shell frozen.", "The starting structure is from Yan et al., Dalton Transactions, 2025, doi:10.1039/d5dt01100k, with one misprinted coordinate corrected.", "Our PAW files hold the 4f electrons of Pr in the core, as those of a trivalent ion, so its 4f moments and levels are left out unless a method treats that shell by name."]}, "notes": ["Pr is calculated as trivalent, with its 4f electrons held in the core, so their moment and levels are left out."], "values": {"volume_Å3_per_atom": 15.79, "density_g_per_cm3": 5.17, "formation_energy_eV_per_atom": -2.296, "band_gap_eV": 2.98, "magnetic_order_without_4f_moments": "none"}, "structure": {"cell": {"a": 10.151, "c": 7.432}, "sites": [["Pr", "6h", 0.0321, 0.3862, 0.25], ["Ga", "6g", 0.8091, 0, 0], ["Ge", "4f", "1/3", "2/3", 0.005], ["O", "2c", "1/3", "2/3", 0.25], ["O", "6g", 0.179, 0, 0], ["O", "12i", 0.1588, 0.5028, 0.5376], ["S", "6h", 0.0199, 0.6902, 0.25]], "relaxed_in": "optB88-vdW", "starting_structure": "a measured one, from a paper's table", "before_relaxation": {"space_group": "P-62c", "cell": {"a": 10.092, "c": 7.425}, "sites": [["Pr", "6h", 0.0239, 0.3814, 0.25], ["Ga", "6g", 0.8094, 0, 0], ["Ge", "4f", "1/3", "2/3", 0.0114], ["O", "2c", "1/3", "2/3", 0.25], ["O", "6g", 0.1764, 0, 0], ["O", "12i", 0.16, 0.5033, 0.5342], ["S", "6h", 0.0163, 0.6903, 0.25]]}}, "notes_on_the_results": {"notes": ["Relaxed Pr₃Ga₃Ge₂O₁₀S₃: space group P-62c, 42 atoms in the primitive cell, 15.79 Å³ per atom, 5.17 g/cm³", "Neighbours: Pr has 7 O at 2.37 to 2.96 Å and 2 S at 3.14 and 3.15 Å [1 more S at 3.92 Å]. Ga has 2 O at 1.88 Å (114° apart) and 2 S at 2.28 Å [GaO₂S₂ tetrahedron, angles 104 to 114°]. Ge has 4 O (3 at 1.75 and 1 at 1.82 Å) [GeO₄, with angles of 100 and 117°]. O1 has 2 Ge at 1.82 Å (180° apart) and 3 Pr at 2.96 Å. O2 has 2 Ga at 1.88 Å (126° apart) and 2 Pr at 2.70 Å. O3 has 1 Ge at 1.75 Å and 2 Pr at 2.37 and 2.47 Å. S has 2 Ga at 2.28 Å (109° apart) and 2 Pr at 3.14 and 3.15 Å. The shortest Ga–Ga distance is 3.36 Å, Pr–Ge 3.47 Å, Pr–Ga 3.63 Å, Ge–Ge 3.64 Å and Pr–Pr 3.76 Å.", "Formation energy: −2.296 eV per atom, from double hcp Pr (space group P6_3/mmc), α-Ga (space group Cmce), Ge (space group Fd-3m), O₂ molecules and orthorhombic S₈ (space group Fddd).", "Holding 4f in the core can leave false steps in formation energy against La and Lu, which keep it in the valence. We haven't measured them in optB88-vdW. A frozen 4f shell overstates the lanthanides' contraction. In our r²SCAN tests against measured cells, insulators' volumes were typically 2% too large with Pr or Nd and 1 to 2% too small with Dy to Tm, against 0.5% too large with Y, La or Lu. Pr's filled 4f level can really lie above the anions' bands, and narrow the gap greatly. Pr₂O₃'s measured optical gap is 3.9 eV (quoted by Boust et al., arXiv:2110.00400), while in our test HSE06 gave 5.3 with that shell frozen.", "Magnetism: no moments survive from a start with parallel spins. Pr's 4f moment is left out, since its 4f electrons are held in the core.", "Band gap (optB88-vdW): 2.98 eV. Whether it is direct is left open, since the calculated cell is nearly 2 copies of a smaller one, whose bands it folds together."]}, "run_times": {"this_calculation": ["The learned potential PET-OMat, first guess at the structure, which DFT may not use (42 atoms): 14 s on 4 vCPUs (AMD EPYC).", "VASP, optB88-vdW single point, 2 runs (42 atoms): 2.6 min (12 k-points, spin-polarised, light settings) and 7.6 min (36 k-points) on 32 vCPUs.", "The learned potential PET-OMat, finite-difference Hessian to precondition DFT's relaxation (42 atoms): 10 s on 4 vCPUs (AMD EPYC).", "VASP, optB88-vdW relaxation (42 atoms, 12 k-points, 3 steps): 6.5 min on 32 vCPUs (Intel Xeon).", "VASP, optB88-vdW single point with band energies (42 atoms, 3×3×3 k-mesh, bands at 37 k-points): 14 min on 32 vCPUs (Intel Xeon).", "Together these used 16 vCPU-hours."]}}